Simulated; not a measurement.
{"formula": "Rb3CaGe2Cl9", "space_group": "P-3m1", "property": "orbital make-up of the electronic states", "method": {"name": "r²SCAN+rVV10, with Löwdin's projections of the states", "program": "our DFT code", "known_error": "In our tests on 61 crystals, our DFT code and VASP agreed within 0.05 eV on a centre and 1 point on a share nine times in ten, but another choice of orbitals often changes a share by 10 to 60% of itself, and typically moves a centre by 0.1 eV, or by 0.3 for an early metal's d and 0.7 for a metal's p."}, "notes": ["Our DFT code projects the states on free atoms' orbitals, made orthogonal by Löwdin's method, and our own script averages over energy, so counts and shares are approximate.", "A shell's centre is the mean energy of the middle 80% of its filled states, over all its element's atoms, and its marks are the means around their 10% and 90% points. Its count includes its share of the bonds, so a formally empty shell has one too.", "Energies are from the valence-band top, and states are counted down to −17 eV. A shell may have gaps between its marks, so its centre is a mean and needn't be a level. Weight in a distant band can pull a mark far out, and the centre too.", "The shares of the highest filled and the lowest empty state are means over any states that are degenerate with them. Those within 0.3 eV can differ, since a flatter band nearby can outweigh that state.", "The rest of the states lies in shells that aren't named, such as most elements' outer s, or in no orbital, as between the atoms. Most metals' empty p shells aren't projected on, so their neighbours' counts and shares take in part of that weight.", "The empty d shell of Ca is projected on for the shares, and not for the counts.", "The d shell of Ca is wide enough to take in part of the neighbours' states, so its weight in the filled states can be too high.", "These states are calculated without spin–orbit coupling, which would split Rb 4p.", "The remaining notes are on the crystal's structure and ground state.", "The gap of a halide in r²SCAN+rVV10 is typically 25 to 35% too narrow, by our tests."], "structure": {"cell": {"a": 7.425, "c": 9.098}, "sites": [["Rb", "1a", 0, 0, 0], ["Rb", "2d", "1/3", "2/3", 0.33], ["Ca", "1b", 0, 0, 0.5], ["Ge", "2d", "1/3", "2/3", 0.8378], ["Cl", "3e", 0.5, 0, 0], ["Cl", "6i", 0.1688, 0.8312, 0.6698]], "relaxed_in": "r²SCAN+rVV10", "starting_structure": "a calculated one from the Alexandria database"}, "values": {"filled_shells": {"Rb 4p": {"electrons_per_atom": 6.0, "centre_eV": -10.73, "lower_mark_eV": -10.7, "upper_mark_eV": -10.7}, "Ge 4s": {"electrons_per_atom": 1.9, "centre_eV": -6.19, "lower_mark_eV": -10.7, "upper_mark_eV": -0.6}, "Ge 4p": {"electrons_per_atom": 1.5, "centre_eV": null, "lower_mark_eV": null, "upper_mark_eV": -3.1}, "Cl 3p": {"electrons_per_atom": 5.6, "centre_eV": -3.11, "lower_mark_eV": -4.7, "upper_mark_eV": -2.2}}, "shares_within_0.3_eV_of_the_valence_band_top_percent": {"Cl 3p": 55, "Ge 4s": 35, "Ge 4p": 4, "Ca 3d": 1, "the rest": 4}, "shares_within_0.3_eV_of_the_conduction_band_bottom_percent": {"Ge 4p": 71, "Cl 3p": 9, "Ca 3d": 3, "the rest": 17}, "shares_of_the_highest_filled_state_percent": {"Cl 3p": 58, "Ge 4s": 36, "Ge 4p": 3, "the rest": 3}, "shares_of_the_lowest_empty_state_percent": {"Ge 4p": 70, "Cl 3p": 6, "Ca 3d": 3, "Ge 4s": 1, "the rest": 21}}, "ground_state": {"method": "r²SCAN+rVV10", "program": "our DFT code", "energy_above_hull_meV_per_atom": 55, "magnetic_order": "none"}, "notes_on_the_results": {"notes": ["Part of Ge 4p lies far down, among the s bands, which pull its lower mark down to −15.4 eV, and can pull its centre too, which comes out at −6.38 eV, so neither is given as a value.", "The highest energy at which Rb 4p holds most of the states is −10.65 eV, and the next band begins 1.65 eV above that."]}, "run_times": {"this_property": ["Our DFT code, r²SCAN+rVV10 single point with density of states, 2 runs (15 atoms, 48 k-points, 486-point k-mesh for the density of states): 33 to 34 s each on 16 vCPUs (Intel Xeon).", "Of these, the runs added for the analysis of the shells (methods run: r²SCAN+rVV10) used 9.1 vCPU-minutes.", "Of these, the runs added for the analysis of the band edges (methods run: r²SCAN+rVV10) used 8.8 vCPU-minutes.", "A calculation may also rest on runs that weren't added for it."]}}